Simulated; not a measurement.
{"series": "3 layers of MoSi₂N₄", "what_changes": "the stacking", "about": "These values are gathered from the members' own records, and the series may have further members that aren't given here. A pair of members is compared in the methods that have both. The methods disagree on it if two put it in opposite orders, each by more than any stated margin, and it's otherwise too close to tell if one is within that margin. Signs are counted likewise. A percentage is null where the mean size is within the margin. Agreement between methods doesn't show that they're right.", "quantities": [{"quantity": "the potential's step, in mV", "methods_and_checks": ["Plane-wave PAW DFT in VASP, for free-standing layers with static nuclei, each in its method's own structure. Any values in HSE06 or the RPA are instead single points on the r²SCAN+rVV10 structures. Each layer's type of structure is assumed, and it may never have been made in that form. A stacking's letters are its planes' sites from the bottom, with capitals for the anions and a space between layers. A step is the electrostatic potential in the vacuum above less that below. r²SCAN+rVV10's steps are 10% off measured ones in bilayers and 20% in thicker stacks, for BN and dichalcogenides. It puts MoS₂'s above those of WS₂, MoSe₂ and WSe₂, where the one study of all four puts it lowest. Binding energies and gaps weren't checked against measurements. "], "members": [{"member": "AbBcBbA BaAcAaB AbBcBbA", "r²SCAN+rVV10": 0.0, "LDA": 0.0, "HSE06-D3(BJ)": 0.0}, {"member": "AbBcBbA BcCaCcB AbBcBbA", "r²SCAN+rVV10": 0.0, "LDA": 0.0, "HSE06-D3(BJ)": 0.0}, {"member": "AbBcBbA BcCaCcB CaAbAaC", "r²SCAN+rVV10": 260.9, "LDA": 272.4, "HSE06-D3(BJ)": 252.7}, {"member": "AbBcBbA BcCaCcB CbBaBbC", "r²SCAN+rVV10": 130.6, "LDA": 135.2, "HSE06-D3(BJ)": 126.6}, {"member": "AbBcBbA CaAbAaC AbBcBbA", "r²SCAN+rVV10": 0.0, "LDA": 0.0, "HSE06-D3(BJ)": 0.0}, {"member": "AbBcBbA CaAbAaC AcCbCcA", "r²SCAN+rVV10": -130.1, "LDA": -135.5, "HSE06-D3(BJ)": -125.8}], "agreement": {"margin": 2.0, "all methods": {"on_each_member's_sign": {"agree": 3, "disagree": 0, "too_close_to_tell": 3}, "on_each_pair's_order": {"agree": 12, "disagree": 0, "too_close_to_tell": 3}}, "LDA against r²SCAN+rVV10": {"on_each_member's_sign": {"agree": 3, "disagree": 0, "too_close_to_tell": 3}, "on_each_pair's_order": {"agree": 12, "disagree": 0, "too_close_to_tell": 3}, "mean_difference": 1.78, "mean_absolute_difference_as_percent_of_the_mean_size": 4.1, "mean_absolute_difference_in_changes_between_members_as_percent_of_their_mean_size": 4.2}, "HSE06-D3(BJ) against r²SCAN+rVV10": {"on_each_member's_sign": {"agree": 3, "disagree": 0, "too_close_to_tell": 3}, "on_each_pair's_order": {"agree": 12, "disagree": 0, "too_close_to_tell": 3}, "mean_difference": -1.32, "mean_absolute_difference_as_percent_of_the_mean_size": 3.2, "mean_absolute_difference_in_changes_between_members_as_percent_of_their_mean_size": 3.2}}}, {"quantity": "the binding energy per interface, in meV/Å²"}, {"quantity": "the gap, in eV", "methods_and_checks": ["Plane-wave PAW DFT in VASP, for free-standing layers with static nuclei, each in its method's own structure. Any values in HSE06 or the RPA are instead single points on the r²SCAN+rVV10 structures. Each layer's type of structure is assumed, and it may never have been made in that form. A stacking's letters are its planes' sites from the bottom, with capitals for the anions and a space between layers. A step is the electrostatic potential in the vacuum above less that below. r²SCAN+rVV10's steps are 10% off measured ones in bilayers and 20% in thicker stacks, for BN and dichalcogenides. It puts MoS₂'s above those of WS₂, MoSe₂ and WSe₂, where the one study of all four puts it lowest. Binding energies and gaps weren't checked against measurements. "], "members": [{"member": "AbBcBbA BaAcAaB AbBcBbA", "r²SCAN+rVV10": 1.831, "LDA": 1.662, "HSE06": 2.309}, {"member": "AbBcBbA BcCaCcB AbBcBbA", "r²SCAN+rVV10": 1.754, "LDA": 1.584, "HSE06": 2.234}, {"member": "AbBcBbA BcCaCcB CaAbAaC", "r²SCAN+rVV10": 1.635, "LDA": 1.458, "HSE06": 2.118}, {"member": "AbBcBbA BcCaCcB CbBaBbC", "r²SCAN+rVV10": 1.763, "LDA": 1.594, "HSE06": 2.242}, {"member": "AbBcBbA CaAbAaC AbBcBbA", "r²SCAN+rVV10": 1.746, "LDA": 1.575, "HSE06": 2.226}, {"member": "AbBcBbA CaAbAaC AcCbCcA", "r²SCAN+rVV10": 1.717, "LDA": 1.543, "HSE06": 2.198}], "agreement": {"margin": 0.01, "all methods": {"on_each_member's_sign": {"agree": 6, "disagree": 0}, "on_each_pair's_order": {"agree": 13, "disagree": 0, "too_close_to_tell": 2}}, "LDA against r²SCAN+rVV10": {"on_each_member's_sign": {"agree": 6, "disagree": 0}, "on_each_pair's_order": {"agree": 13, "disagree": 0, "too_close_to_tell": 2}, "mean_difference": -0.172, "mean_absolute_difference_as_percent_of_the_mean_size": 9.9, "mean_absolute_difference_in_changes_between_members_as_percent_of_their_mean_size": 5.0}, "HSE06 against r²SCAN+rVV10": {"on_each_member's_sign": {"agree": 6, "disagree": 0}, "on_each_pair's_order": {"agree": 13, "disagree": 0, "too_close_to_tell": 2}, "mean_difference": 0.48, "mean_absolute_difference_as_percent_of_the_mean_size": 27.6, "mean_absolute_difference_in_changes_between_members_as_percent_of_their_mean_size": 2.8}}}]}